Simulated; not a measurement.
{"formula": "AgCuCdSiS4", "space_group": "I-4", "property": "Seebeck coefficient against doping and temperature", "of": {"carriers": "holes"}, "method": {"name": "Boltzmann equation at a constant relaxation time, on r²SCAN's bands with spin–orbit coupling", "program": "The DFT code and BoltzTraP2 26.3.1"}, "notes": ["BoltzTraP2 interpolated the bands from 189 k-points that symmetry leaves distinct, and misses further points near the edges by about 1 meV.", "Each mass is that of one parabolic band with as many holes and the same conductivity or Seebeck coefficient.", "The values without an axis are for grains of all orientations side by side.", "While one sign of carrier conducts, the coefficient depends on how the relaxation time changes with energy, and not on its length. The second set of values has scattering in proportion to the density of states, which in doped crystals missed measurements by more, nearly always falling short, and sometimes had the wrong sign.", "Doping only moves the Fermi level in the static crystal's bands, which is crude at 10²¹ per cm³. Phonon drag and polarons are left out, and whether the crystal can be so doped or so heated isn't calculated.", "The remaining notes are on the crystal's structure and ground state.", "r²SCAN puts Cu's and Ag's filled d levels too high, so such a compound's gap is typically 0.6 to 1.1 eV too narrow, and can close."], "caution": "Some of these results are doubtful; see the notes after them.", "values": {"net_doping_per_cm3": [1e+18, 1e+19, 1e+20, 1e+21], "seebeck_coefficient_microvolt_per_K": {"300 K": [625, 430, 254, 117], "600 K": [759, 561, 366, 184], "900 K": [785, 611, 413, 220]}, "seebeck_coefficient_with_scattering_by_density_of_states_microvolt_per_K": {"300 K": [471, 278, 118, 40], "600 K": [631, 434, 244, 96], "900 K": [-49, 504, 322, 148]}, "seebeck_coefficient_by_axis_microvolt_per_K": {"a": {"300 K": [643, 448, 270, 121], "600 K": [766, 568, 372, 186], "900 K": [787, 611, 413, 218]}, "c": {"300 K": [588, 393, 215, 102], "600 K": [738, 541, 347, 180], "900 K": [780, 609, 413, 226]}}, "conductivity_over_relaxation_time_1e18_per_ohm_m_s": {"300 K": [0.019, 0.19, 1.9, 16], "600 K": [0.015, 0.15, 1.4, 13], "900 K": [0.012, 0.12, 1.1, 11]}, "conductivity_over_relaxation_time_by_axis_1e18_per_ohm_m_s": {"a": {"300 K": [0.02, 0.2, 2.0, 19], "600 K": [0.017, 0.17, 1.6, 15], "900 K": [0.013, 0.13, 1.3, 12]}, "c": {"300 K": [0.019, 0.19, 1.7, 10], "600 K": [0.011, 0.11, 1.1, 8.7], "900 K": [0.0083, 0.082, 0.81, 7.3]}}, "undoped_seebeck_coefficient_microvolt_per_K": {"900 K": -550}, "undoped_seebeck_coefficient_with_scattering_by_density_of_states_microvolt_per_K": {"900 K": -664}, "undoped_seebeck_coefficient_by_axis_microvolt_per_K": {"a": {"900 K": -543}, "c": {"900 K": -570}}, "undoped_conductivity_over_relaxation_time_1e18_per_ohm_m_s": {"900 K": 0.0045}, "undoped_conductivity_over_relaxation_time_by_axis_1e18_per_ohm_m_s": {"a": {"900 K": 0.0049}, "c": {"900 K": 0.0036}}, "undoped_carriers_of_each_sign_per_cm3": {"900 K": 3.8e+16}, "fermi_level_below_the_valence_band_top_eV": {"300 K": [-0.1, -0.04, 0.02, 0.12], "600 K": [-0.3, -0.18, -0.06, 0.08], "900 K": [-0.52, -0.35, -0.17, 0.03]}, "conductivity_mass_in_electron_masses": {"300 K": [1.4, 1.5, 1.5, 1.8], "600 K": [1.9, 1.9, 1.9, 2.2], "900 K": [2.4, 2.4, 2.5, 2.7]}, "seebeck_mass_in_electron_masses": {"300 K": [2.8, 2.8, 3.3, 4.4], "600 K": [3.9, 3.9, 4.0, 4.2], "900 K": [3.8, 3.8, 3.8, 3.8]}, "highest_power_factor_over_relaxation_time_1e10_W_per_m_K2_s": {"300 K": 22, "600 K": 44, "900 K": 51}, "doping_at_that_power_factor_per_cm3": {"300 K": 1e+21, "600 K": 1e+21, "900 K": 1e+21}, "seebeck_coefficient_at_that_power_factor_microvolt_per_K": {"300 K": 117, "600 K": 184, "900 K": 220}, "gap_of_these_bands_eV": 1.24}, "structure": {"cell": {"a": 5.555, "c": 10.663}, "sites": [["Ag", "2a", 0, 0, 0], ["Cu", "2b", 0, 0, 0.5], ["Cd", "2c", 0, 0.5, 0.25], ["Si", "2d", 0, 0.5, 0.75], ["S", "8g", 0.1992, 0.2644, 0.6291]], "relaxed_in": "r²SCAN", "starting_structure": "a calculated one from the Open Quantum Materials Database"}, "ground_state": {"method": "r²SCAN", "program": "dft", "energy_above_hull_meV_per_atom": 11, "magnetic_order": "none"}, "notes_on_the_results": {"notes": ["The undoped crystal's own electrons and holes change the coefficient by 10 μV/K or more up to 10¹⁸ per cm³ at 900 K, and the second set's often at heavier doping and lower temperature too. Those values hang on the gap, and on giving electrons and holes the same relaxation time. r²SCAN usually makes a gap too narrow. HSE06 gives these bands a gap of 2.10 eV.", "The bands have a gap of 1.24 eV, against a gap of 1.27 eV without spin–orbit coupling.", "Within 0.3 eV of their top, the valence bands have maxima at Γ (one valley), at Γ (one valley, 0.04 eV lower), at the zone-boundary point k = (0.5, 0.5, 0) (2 valleys, with one spin, 0.06 eV lower), at the zone-boundary point k = (0.5, 0.5, 0) (2 valleys, with one spin, 0.08 eV lower) and further off at other points. Here k is in the reciprocal axes of the conventional cell. Valleys with a barrier of under 15 meV between them count as one. Where the coupling parts the spins, a valley that is named for a point may lie beside it.", "The undoped values hang on the gap, and the coefficient above all on the assumption that electrons and holes have the same relaxation time. At 900 K they hold only for a perfect crystal, since a real one's defects can outnumber so few carriers. At 300 and 600 K the gap is too wide for the sums to give them.", "The highest power factor is sought among the dopings of 10¹⁷ to 10²¹ per cm³ that give the coefficient the carriers' own sign, and leave the Fermi level within 0.5 eV of the gap. At 300, 600 and 900 K it is still rising at one of those limits."], "on_the_method": {"known_error": "In our only tests with gaps over 1 eV in r²SCAN, on three oxides and TiCoSb, whose gaps reach 2.2 eV, it fell short of all 14 measured coefficients, typically by a third."}}, "run_times": {"this_property": ["r²SCAN+SOC single point with band energies, 3 runs (8 atoms, 4×4×4 k-mesh): from 14 s (bands at 39 k-points) to 32 s (bands at 150 k-points) on 16 vCPUs (AMD EPYC), summing to 67 s.", "BoltzTraP2, band interpolation and Boltzmann transport (8 atoms, 12 bands, 189 irreducible k-points): 5 s on 4 vCPUs (Intel Xeon).", "BoltzTraP2, band interpolation and search for valleys (8 atoms, 12 bands, 189 irreducible k-points): 3 s on 4 vCPUs (Intel Xeon).", "Together these used 18 vCPU-minutes."]}}